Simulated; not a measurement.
{"formula": "TbCd3", "space_group": "P6_3/mmc", "property": "relaxed structure and formation energy", "method": {"name": "r²SCAN", "program": "our DFT code", "known_error": "On compounds of trivalent lanthanides with 4f in the core in our tests, it missed measured volumes by 1.5% and five formation enthalpies by 0.1 eV per atom on average. Its competing phases and elements may have used one too. Put on one zero, their energies agreed within 0.13 meV per atom in nine of ten, but about one magnetic run in fifty ended in another state."}, "notes": ["A learned potential took the relaxation's first steps, and DFT finished it. No distortion of lower symmetry was looked for, except any that an order of spins or orbitals brings, so the crystal may be unstable against one.", "The hull is built from a list of measured and predicted phases of these elements, in the same method. Most of those were relaxed by a learned potential and then loosely by DFT, which in a few left the potential's cell as it was.", "The states at the Fermi level are averaged over about 0.1 eV.", "The formation energy is relative to hcp Tb (taken without spin, though weak 5d moments would lower it by about 20 meV per atom) and hcp Cd.", "Tb is calculated as trivalent, with its 4f electrons held in the core, so their moment and levels are left out. Its PAW file is pslibrary's, regenerated with an added f projector that was set by agreement with VASP.", "Holding 4f in the core leaves false steps in formation energy from one lanthanide to the next. The energy above the hull mostly cancels these steps. A frozen 4f shell overstates the lanthanides' contraction. In our r²SCAN tests against measured cells, insulators' volumes were typically 2% too large with Pr or Nd and 1 to 2% too small with Dy to Tm, against 0.5% too large with Y, La or Lu."], "structure": {"cell": {"a": 6.595, "c": 4.922}, "sites": [["Tb", "2c", "1/3", "2/3", 0.25], ["Cd", "6h", 0.8388, 0.6776, 0.25]], "relaxed_in": "r²SCAN", "before_relaxation": {"source": "a measured one from the Crystallography Open Database", "space_group": "P6_3/mmc", "cell": {"a": 6.585, "c": 4.925}, "sites": [["Tb", "2c", "1/3", "2/3", 0.25], ["Cd", "6h", 0.833, 0.666, 0.25]]}}, "values": {"formation_energy_eV_per_atom": -0.337, "energy_above_hull_meV_per_atom": 0, "band_gap_eV": 0.0, "states_at_fermi_level_per_eV_per_atom": 0.46, "unenhanced_sommerfeld_coefficient_mJ_per_K2_per_mol_of_atoms": 1.09, "density_g_per_cm3": 8.89, "volume_Å3_per_atom": 23.17, "magnetic_order_without_4f_moments": "none", "dimensions_of_bonding": 3, "is_polar": false, "nearest_neighbours_Å": {"Cd–Cd": 3.07, "Tb–Cd": 3.15}, "neighbours": {"Tb": "12 Cd (6 at 3.15 and 6 at 3.30 Å) [anticuboctahedron]", "Cd": "8 Cd (4 at 3.07, 2 at 3.19 and 2 at 3.40 Å) and 4 Tb (2 at 3.15 and 2 at 3.30 Å) [anticuboctahedron]"}, "lowest_mixture_of_other_formulas": [{"formula": "TbCd5", "space_group": "C2/m", "share_of_atoms": 0.5, "formation_energy_eV_per_atom": -0.242, "structure_is_by_analogy": true}, {"formula": "TbCd2", "space_group": "P6/mmm", "share_of_atoms": 0.5, "formation_energy_eV_per_atom": -0.385, "structure_is_from": "the Materials Project"}], "energy_above_that_mixture_meV_per_atom": -23}, "measured": ["Measured at an unlisted temperature: a = 6.585 Å and c = 4.925 Å (Bruzzone et al., Journal of the Less-Common Metals 30, 361, 1973; COD 1524115). The relaxed volume is 0.2% larger. In the measured cell, the relaxed fractional coordinates put every atom within 0.07 Å of its measured place.", "Measured: volume 23.12 Å³/atom (diffraction)."], "notes_on_the_results": {"notes": ["Another structure of this formula, a measured one (COD 1524114) in space group Cmcm, is level with the crystal, and has nearly the same volume.", "The relaxed crystal is itself among the listed phases, one from the Materials Project, and the Materials Project or the COD lists a sample in its space group.", "No lower state came from starting with parallel or opposed spins."]}, "run_times": {"relaxation_and_ground_state": ["Our DFT code, r²SCAN single point, 13 runs: from 5 s (8 atoms, 189 k-points, light settings) to 31 s (16 atoms, 144 k-points, spin-polarised, light settings) on 4 vCPUs, summing to 2.6 min.", "Our DFT code, r²SCAN relaxation, 2 runs (8 atoms): 24 s (288 k-points, 6 steps) and 48 s (640 k-points, 5 steps) on 4 vCPUs (Intel Xeon).", "Our DFT code, r²SCAN single point with band energies (8 atoms, 288 k-points, bands at 120 k-points): 14 s on 4 vCPUs (AMD EPYC 9R45).", "Together these used 16 vCPU-minutes."]}}